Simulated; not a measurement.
{"series": "Ions by the loss of Cl from IrFₙCl, in the gas", "what_changes": "the number of F ligands, n", "about": "These values are gathered from the members' own records, and the series may have further members that aren't given here. A pair of members is compared in the methods that have both. The methods disagree on it if two put it in opposite orders, each by more than any stated margin, and it's otherwise too close to tell if one is within that margin. Signs are counted likewise. A percentage is null where the mean size is within the margin. Agreement between methods doesn't show that they're right.", "quantities": [{"quantity": "the threshold at 0 K of dissociative attachment, with the electron on what is lost, in eV", "methods_and_checks": ["A threshold is the least energy that an electron has to bring for the parts at rest, with no barrier or resonance calculated, and a negative one means that the step gives out energy. Single points in PySCF, in a triple-zeta basis with diffuse functions (quadruple zeta for CCSD(T)), on ωB97X-D3(BJ) structures, with a shared spin–orbit shift and, unless the value is vertical, zero-point energy. A member may never have been made. Each ion has the lowest form that any start reached. Other isomers weren't searched for, and may lie lower. Thresholds of attachment aren't checked against measurements."], "members": [{"member": "e⁻ + IrCl → Ir + Cl⁻", "ωB97M-V": 0.02, "PBE0-D3(BJ)": -0.03, "r²SCAN-D4": 0.14, "B2GP-PLYP-D3(BJ)": -0.05, "CCSD(T)": -0.07}, {"member": "e⁻ + IrFCl → IrF + Cl⁻", "note": "The spin–orbit shift, which is only rough for a transition metal's ions, is 0.35 eV for this value.", "ωB97M-V": 0.47, "PBE0-D3(BJ)": 0.63, "r²SCAN-D4": 0.7, "B2GP-PLYP-D3(BJ)": 0.55, "CCSD(T)": 0.59}, {"member": "e⁻ + IrF2Cl → IrF2 + Cl⁻", "ωB97M-V": -1.19, "PBE0-D3(BJ)": -0.91, "r²SCAN-D4": -0.53, "B2GP-PLYP-D3(BJ)": -1.0, "CCSD(T)": -1.03}, {"member": "e⁻ + IrF3Cl → IrF3 + Cl⁻", "ωB97M-V": -0.81, "PBE0-D3(BJ)": -0.51, "r²SCAN-D4": -0.22, "B2GP-PLYP-D3(BJ)": -0.62, "CCSD(T)": -0.69}], "agreement": {"margin": 0.05, "all methods": {"on_each_member's_sign": {"agree": 3, "disagree": 1}, "on_each_pair's_order": {"agree": 6, "disagree": 0}}, "PBE0-D3(BJ) against ωB97M-V": {"on_each_member's_sign": {"agree": 3, "disagree": 0, "too_close_to_tell": 1}, "on_each_pair's_order": {"agree": 6, "disagree": 0}, "mean_difference": 0.172, "mean_absolute_difference_as_percent_of_the_mean_size": 31.7, "mean_absolute_difference_in_changes_between_members_as_percent_of_their_mean_size": 20.1}, "r²SCAN-D4 against ωB97M-V": {"on_each_member's_sign": {"agree": 3, "disagree": 0, "too_close_to_tell": 1}, "on_each_pair's_order": {"agree": 6, "disagree": 0}, "mean_difference": 0.4, "mean_absolute_difference_as_percent_of_the_mean_size": 64.3, "mean_absolute_difference_in_changes_between_members_as_percent_of_their_mean_size": 34.1}, "B2GP-PLYP-D3(BJ) against ωB97M-V": {"on_each_member's_sign": {"agree": 3, "disagree": 0, "too_close_to_tell": 1}, "on_each_pair's_order": {"agree": 6, "disagree": 0}, "mean_difference": 0.0975, "mean_absolute_difference_as_percent_of_the_mean_size": 21.3, "mean_absolute_difference_in_changes_between_members_as_percent_of_their_mean_size": 15.3}, "CCSD(T) against ωB97M-V": {"on_each_member's_sign": {"agree": 3, "disagree": 0, "too_close_to_tell": 1}, "on_each_pair's_order": {"agree": 6, "disagree": 0}, "mean_difference": 0.0775, "mean_absolute_difference_as_percent_of_the_mean_size": 19.7, "mean_absolute_difference_in_changes_between_members_as_percent_of_their_mean_size": 12.9}}}, {"quantity": "the threshold at 0 K of dissociative ionisation, in eV", "methods_and_checks": ["A threshold is the least energy that an electron has to bring for the parts at rest, with no barrier or resonance calculated, and a negative one means that the step gives out energy. Single points in PySCF, in a triple-zeta basis with diffuse functions (quadruple zeta for CCSD(T)), on ωB97X-D3(BJ) structures, with a shared spin–orbit shift and, unless the value is vertical, zero-point energy. A member may never have been made. Each ion has the lowest form that any start reached. Other isomers weren't searched for, and may lie lower. The check that follows covers only the members that are marked as within it. On 16 measured thresholds of dissociative ionisation (of halomethanes, three hydrides and three carbonyls), ωB97M-V is off by a mean of 0.25 eV (2.1%), which passes the limit of 3% that was set beforehand, as do its trends."], "members": [{"member": "e⁻ + IrCl → Ir⁺ + Cl + 2 e⁻", "note": "The methods disagree on the spin of Ir⁺: the triplet is lower in ωB97M-V, by up to 0.13 eV. The relaxed Ir⁺ is taken as the quintet in every method.", "ωB97M-V": 12.47, "PBE0-D3(BJ)": 12.35, "r²SCAN-D4": 12.55, "B2GP-PLYP-D3(BJ)": 12.27, "CCSD(T)": 12.12}, {"member": "e⁻ + IrFCl → IrF⁺ + Cl + 2 e⁻", "ωB97M-V": 13.4, "PBE0-D3(BJ)": 13.49, "r²SCAN-D4": 13.76, "B2GP-PLYP-D3(BJ)": 13.48, "CCSD(T)": 13.49}, {"member": "e⁻ + IrF2Cl → IrF2⁺ + Cl + 2 e⁻", "ωB97M-V": 13.1, "PBE0-D3(BJ)": 13.06, "r²SCAN-D4": 13.15, "B2GP-PLYP-D3(BJ)": 13.07, "CCSD(T)": 13.02}, {"member": "e⁻ + IrF3Cl → IrF3⁺ + Cl + 2 e⁻", "note": "The methods disagree on the spin of IrF3⁺: the quartet is lower in PBE0-D3(BJ) and r²SCAN-D4, by up to 0.18 eV. The relaxed IrF3⁺ is taken as the doublet in every method. The spin–orbit shift, which is only rough for a transition metal's ions, is 0.45 eV for this value.", "ωB97M-V": 13.62, "PBE0-D3(BJ)": 13.75, "r²SCAN-D4": 13.98, "B2GP-PLYP-D3(BJ)": 13.63, "CCSD(T)": 13.66}], "agreement": {"margin": 0.05, "all methods": {"on_each_member's_sign": {"agree": 4, "disagree": 0}, "on_each_pair's_order": {"agree": 6, "disagree": 0}}, "PBE0-D3(BJ) against ωB97M-V": {"on_each_member's_sign": {"agree": 4, "disagree": 0}, "on_each_pair's_order": {"agree": 6, "disagree": 0}, "mean_difference": 0.015, "mean_absolute_difference_as_percent_of_the_mean_size": 0.7, "mean_absolute_difference_in_changes_between_members_as_percent_of_their_mean_size": 23.5}, "r²SCAN-D4 against ωB97M-V": {"on_each_member's_sign": {"agree": 4, "disagree": 0}, "on_each_pair's_order": {"agree": 6, "disagree": 0}, "mean_difference": 0.213, "mean_absolute_difference_as_percent_of_the_mean_size": 1.6, "mean_absolute_difference_in_changes_between_members_as_percent_of_their_mean_size": 32.3}, "B2GP-PLYP-D3(BJ) against ωB97M-V": {"on_each_member's_sign": {"agree": 4, "disagree": 0}, "on_each_pair's_order": {"agree": 6, "disagree": 0}, "mean_difference": -0.035, "mean_absolute_difference_as_percent_of_the_mean_size": 0.6, "mean_absolute_difference_in_changes_between_members_as_percent_of_their_mean_size": 23.5}, "CCSD(T) against ωB97M-V": {"on_each_member's_sign": {"agree": 4, "disagree": 0}, "on_each_pair's_order": {"agree": 6, "disagree": 0}, "mean_difference": -0.075, "mean_absolute_difference_as_percent_of_the_mean_size": 1.1, "mean_absolute_difference_in_changes_between_members_as_percent_of_their_mean_size": 38.4}}}, {"quantity": "the threshold at 0 K of dissociative attachment, with the electron on what remains, in eV", "methods_and_checks": ["A threshold is the least energy that an electron has to bring for the parts at rest, with no barrier or resonance calculated, and a negative one means that the step gives out energy. Single points in PySCF, in a triple-zeta basis with diffuse functions (quadruple zeta for CCSD(T)), on ωB97X-D3(BJ) structures, with a shared spin–orbit shift and, unless the value is vertical, zero-point energy. A member may never have been made. Each ion has the lowest form that any start reached. Other isomers weren't searched for, and may lie lower. Thresholds of attachment aren't checked against measurements."], "members": [{"member": "e⁻ + IrCl → Ir⁻ + Cl", "note": "ωB97M-V is 0.41 eV from CCSD(T) for this value, so the main value is unsure. The spin–orbit shift, which is only rough for a transition metal's ions, is 0.20 eV for this value.", "ωB97M-V": 2.21, "PBE0-D3(BJ)": 2.08, "r²SCAN-D4": 2.12, "B2GP-PLYP-D3(BJ)": 1.96, "CCSD(T)": 1.8}, {"member": "e⁻ + IrFCl → IrF⁻ + Cl", "ωB97M-V": 2.45, "PBE0-D3(BJ)": 2.42, "r²SCAN-D4": 2.49, "B2GP-PLYP-D3(BJ)": 2.3, "CCSD(T)": 2.21}, {"member": "e⁻ + IrF2Cl → IrF2⁻ + Cl", "ωB97M-V": -0.1, "PBE0-D3(BJ)": 0.06, "r²SCAN-D4": 0.24, "B2GP-PLYP-D3(BJ)": -0.22, "CCSD(T)": -0.29}, {"member": "e⁻ + IrF3Cl → IrF3⁻ + Cl", "note": "The doublet of IrF3⁻ lies too close to its quartet to be sure of its spin.", "ωB97M-V": -0.17, "PBE0-D3(BJ)": 0.18, "r²SCAN-D4": 0.58, "B2GP-PLYP-D3(BJ)": -0.06, "CCSD(T)": -0.18}], "agreement": {"margin": 0.05, "all methods": {"on_each_member's_sign": {"agree": 2, "disagree": 2}, "on_each_pair's_order": {"agree": 5, "disagree": 1}}, "PBE0-D3(BJ) against ωB97M-V": {"on_each_member's_sign": {"agree": 2, "disagree": 2}, "on_each_pair's_order": {"agree": 5, "disagree": 1}, "mean_difference": 0.0875, "mean_absolute_difference_as_percent_of_the_mean_size": 13.6, "mean_absolute_difference_in_changes_between_members_as_percent_of_their_mean_size": 16.0}, "r²SCAN-D4 against ωB97M-V": {"on_each_member's_sign": {"agree": 2, "disagree": 2}, "on_each_pair's_order": {"agree": 5, "disagree": 1}, "mean_difference": 0.26, "mean_absolute_difference_as_percent_of_the_mean_size": 24.7, "mean_absolute_difference_in_changes_between_members_as_percent_of_their_mean_size": 27.7}, "B2GP-PLYP-D3(BJ) against ωB97M-V": {"on_each_member's_sign": {"agree": 4, "disagree": 0}, "on_each_pair's_order": {"agree": 5, "disagree": 1}, "mean_difference": -0.103, "mean_absolute_difference_as_percent_of_the_mean_size": 12.8, "mean_absolute_difference_in_changes_between_members_as_percent_of_their_mean_size": 10.9}, "CCSD(T) against ωB97M-V": {"on_each_member's_sign": {"agree": 4, "disagree": 0}, "on_each_pair's_order": {"agree": 5, "disagree": 1}, "mean_difference": -0.213, "mean_absolute_difference_as_percent_of_the_mean_size": 17.2, "mean_absolute_difference_in_changes_between_members_as_percent_of_their_mean_size": 12.3}}}]}